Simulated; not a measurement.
{"formula": "CaMnNiAs2", "space_group": "I-4m2", "property": "Bader charges", "method": {"name": "r²SCAN, with Bader's analysis of the density", "program": "our DFT code", "known_error": "In our tests on over 100 crystals, our DFT code's and VASP's mean charges of an element differed by 0.01 e in the median, and by about 0.3 e at most, in perchlorates, where our DFT code's match a calculation with all the electrons."}, "notes": ["A Bader charge is not an oxidation state: in a salt it's usually smaller, and in an alloy it also counts how the atoms share the space.", "Our own script averages the atoms' charges, and gives any maximum of the density on a bond between two like atoms of a non-metal or metalloid to those atoms.", "Electrons between the atoms, as in an electride, count as an atom's unless the density has a maximum there.", "The remaining notes are on the crystal's structure and ground state.", "r²SCAN can give a metal moments that are too large, or that the real one lacks, and can choose the wrong order."], "caution": "The crystal's structure or ground state is in some doubt; see the notes after the results.", "structure": {"cell": {"a": 3.98, "c": 11.41}, "sites": [["Ca", "2a", 0, 0, 0], ["Mn", "2c", 0, 0.5, 0.25], ["Ni", "2d", 0, 0.5, 0.75], ["As", "4e", 0, 0, 0.3711]], "relaxed_in": "r²SCAN", "starting_structure": "a calculated one from the Alexandria database"}, "values": {"mean_charges_e": {"Ca": 1.45, "Mn": 0.75, "Ni": -0.08, "As": -1.06}, "mean_basin_volumes_Å3": {"Ca": 14.0, "Mn": 12.4, "Ni": 14.3, "As": 24.8}}, "ground_state": {"method": "r²SCAN", "program": "our DFT code", "energy_above_hull_meV_per_atom": 100, "magnetic_order": "ferromagnetic", "kind_of_order_is_decided_in_this_method": false}, "notes_on_the_results": {"notes": ["The remaining notes are on the crystal's structure and ground state.", "The magnetic order is undecided, since the lowest states are too close to rank with confidence."]}, "run_times": {"this_property": ["Our DFT code, r²SCAN single point with Bader charges (5 atoms, 1,568 k-points, spin-polarised): 1.8 min on 4 vCPUs (AMD EPYC)."]}}